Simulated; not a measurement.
{"property": "XPS core-level shifts at a defect", "host": "germanium", "formula": "Ge", "space_group": "Fd-3m", "defect": "a vacancy of Ge next to an interstitial F", "symbol": "v_Ge–F_i(-3)", "charge": -3, "series": ["Core-level shifts of F in germanium", "Core-level shifts of the host's atoms around an interstitial guest next to a vacancy of Ge in germanium"], "method": "Every value is calculated by DFT, and not measured, in the plane-wave PAW program VASP 6.6.1. The cell has 216 sites, on the measured lattice (at 298 K, doi:10.1107/S0021889875010965), with one mean-value k-point, a cutoff of 410 eV, a finer grid for the density than usual and the PAW files F and Ge_GW. The Ge that gets a hole has Ge_d_GW instead, whose d shell is in the valence, both with the hole and without, but not in the relaxation or the table of atoms. The start is the lowest state of this charge in an earlier search of many sites, shapes and spins, in r²SCAN and HSE06. Its relaxation is in the meta-GGA r²SCAN, as a closed shell. That state's bonds, charges and core levels are used to choose at most three atoms, within 5.5 Å of the defect. On that structure, r²SCAN, the screened hybrid HSE06 and the GGA PBEsol give each one's binding energy as the difference of two total energies (ΔSCF), without and with a whole core hole. Its electron leaves the cell, the valence electrons relax, and the atoms and the other core electrons are held. The hole has no spin, and there is no spin–orbit coupling. Such an energy holds a constant of the PAW file, so only its shift is given, from a reference in the same supercell. Our own code aligns each cell with the perfect one by its far atoms' core levels, and takes out the potential of a charged defect's images, as Kumagai and Oba's point charges (Phys. Rev. B 89, 195205) in the crystal's calculated static permittivity. Bader charges are from critic2, with the smooth valence density summed in the whole density's basins, so they can differ from all-electron ones. The warm-ups start from neutral atoms' density, which in a charged cell draws a harmless warning from VASP's mixer (BRMIX).", "definitions": "A positive shift is to a higher binding energy. It's that between two peaks of one sample, with one Fermi level, in the limit of few defects. A defect that moves the Fermi level also moves all the peaks together, which isn't counted. A charged defect's own potential is counted, with no screening by free carriers or by a nearby defect of the other sign. The initial-state part is from the Kohn–Sham core level in the ground state, and the screening part is the rest, which is negative where the electrons screen the hole better than at the reference. The final state is the one that an SCF with a closed shell reached, and there are no satellites, widths or intensities. Few atoms lie beside a dilute defect, so a shift doesn't show that its peak could be seen. A small v is a vacancy.", "lab_check": "This method missed its lab check, whose mark was a mean miss of 25%. On 36 shifts of a host's atom with one or two known bonds changed, r²SCAN's mean miss was 0.63 eV, or 56% of the measured shifts' mean size (59% in HSE06 and 52% in PBEsol). Of the 34 that were measured at 0.3 eV or more, it gave 33 the right sign and 1 almost no shift, but it gave the smaller shift of Si–H in silicon the wrong sign. All are lines of O, C, Si, Ge or As, so no metal's line was checked, and none was measured at a lone defect in a bulk crystal. They are of the same bond at a surface, at an interface or in a film, where its strain, screening and charge differ. Our shift was too large in 13 of the 14 where our defect was charged (mostly O–H), and too small in 15 of the 22 where it was neutral. On 6 shifts between two forms of a guest, mostly in heavily doped or implanted samples, r²SCAN's mean miss was 2.55 eV (89%), with every sign right. Most of that miss is from two shifts in SiO₂ between forms of opposite charge, which it made about 2.5 times too large.", "known_error": "In our tests in r²SCAN, a cell about twice as large moved 35 shifts at 16 charged defects by a mean 0.02 eV (1.5% of their mean size) and at most 0.08, and 12 shifts at 6 neutral ones by a mean 0.04 eV (6%) and at most 0.15, at a deep defect in silicon. A cutoff of 600 eV with harder PAW files for the light elements moved 20 shifts by a mean 0.01 eV (0.7%). Like atoms' core levels in the perfect cells differ by up to 0.04 eV, and mostly by under 0.01, so a shift of under 0.1 eV means little. Searching 61 defects again, with three times the random moves, found a lower state at 7 of their 183 stable charges (4%).", "notes": ["With one k-point, atoms that should be alike beside a deep defect in silicon can differ in their places and shifts, and the most shifted of them is the one given. This host's narrow gap probably gives it the same error."], "lines": [{"line": "F 1s", "atom": "F1", "which": "the defect's own F", "neighbours_in_r²SCAN": "1 Ge at 1.79 Å", "Bader_charge_in_r²SCAN_e": -0.76, "against": "the line of F_i(-1) in the same crystal", "shift_eV": {"r²SCAN": 1.53, "HSE06": 1.59, "PBEsol": 1.42}, "agreement_between_methods": "The three methods agree on the sign. They span 0.17 eV, or 11% of their mean size.", "parts_in_r²SCAN_eV": {"initial_state": 1.19, "screening": 0.34}, "alignment_and_images_included_in_r²SCAN_eV": -0.31, "reference_sites_in_r²SCAN": [{"neighbours": "10 Ge at 2.37 to 2.86 Å", "Bader_charge_e": -0.85}]}, {"line": "Ge 2p", "atom": "Ge2", "which": "the Ge whose bonds the defect changes most, or one of several such, which is on or near a site of its own, 1.8 Å from the nearest part of the defect", "neighbours_in_r²SCAN": "1 F at 1.79 Å and 3 Ge at 2.42 to 2.43 Å", "Bader_charge_in_r²SCAN_e": 0.51, "against": "the line of Ge in the perfect crystal", "note": "With the hole the lowest empty level lies only 0.14 eV in PBEsol above the highest filled one, at this k-point. So some charge may have fallen towards that hole, or another final state may lie close by, and this shift is less sure.", "shift_eV": {"r²SCAN": 0.04, "HSE06": 0.06, "PBEsol": -0.02}, "agreement_between_methods": "The three methods agree that it's within 0.1 eV of zero. They span 0.08 eV.", "parts_in_r²SCAN_eV": {"initial_state": -0.21, "screening": 0.25}, "alignment_and_images_included_in_r²SCAN_eV": -0.44, "reference_sites_in_r²SCAN": [{"neighbours": "4 Ge at 2.45 Å", "Bader_charge_e": 0.0}]}, {"line": "Ge 2p", "atom": "Ge4", "which": "of the Ge at and around the defect, the one with the largest initial-state shift, which is on or near a site of its own, 2.0 Å from the nearest part of the defect", "neighbours_in_r²SCAN": "4 Ge at 2.47 to 3.07 Å and 1 F at 2.67 Å", "Bader_charge_in_r²SCAN_e": 0.15, "against": "the line of Ge in the perfect crystal", "shift_eV": {"r²SCAN": -1.28, "HSE06": -1.29, "PBEsol": -1.13}, "agreement_between_methods": "The three methods agree on the sign. They span 0.16 eV, or 13% of their mean size.", "parts_in_r²SCAN_eV": {"initial_state": -1.25, "screening": -0.03}, "alignment_and_images_included_in_r²SCAN_eV": -0.44, "reference_sites_in_r²SCAN": [{"neighbours": "4 Ge at 2.45 Å", "Bader_charge_e": 0.0}]}], "structure_in_r²SCAN": {"shape": "One F lies between the sites, with 1 Ge at 1.79 Å. A 4-fold site of Ge is empty, 1.24 Å from the F.", "largest_force_eV_per_Å": 0.04, "triplet_above_the_closed_shell_at_this_structure_and_k_point_eV": 0.38, "nearest_and_most_shifted_atoms": {"columns": "atom, x, y and z (Å from the defect's middle), Bader charge (e), and initial-state shift (eV; F 1s and Ge 2p) from its own site in the perfect crystal, or for one of the defect's own atoms from its reference. The initial-state shifts of Ge are rough here, with the d shell frozen, which has moved them by up to 0.6 eV, or more than their size", "rows": ["F1 -0.427 -0.398 -0.206 -0.76 +1.19", "Ge2 -1.301 -1.326 -1.469 +0.51 -0.30", "Ge3 1.576 1.547 -0.770 +0.15 -1.05", "Ge4 1.714 -0.648 1.372 +0.15 -1.14", "Ge5 -0.614 1.692 1.379 +0.16 -1.14", "Ge6 -2.538 -2.568 0.204 -0.02 -0.57", "Ge7 -2.468 0.416 -2.691 -0.03 -0.50", "Ge8 0.449 -2.492 -2.685 -0.03 -0.49", "Ge9 -2.248 0.499 2.899 +0.00 -0.62", "Ge10 0.529 -2.280 2.899 +0.00 -0.63", "Ge11 0.514 3.117 -2.475 -0.02 -0.72", "Ge12 3.146 0.485 -2.475 -0.02 -0.72", "Ge13 -3.769 -0.981 1.619 -0.01 -0.44", "Ge14 -2.306 3.169 0.289 -0.03 -0.71", "Ge15 -0.952 -3.799 1.620 -0.01 -0.44", "Ge16 3.199 -2.338 0.288 -0.03 -0.71", "Ge17 3.198 3.169 0.201 -0.04 -0.78", "Ge18 3.246 0.368 3.025 -0.05 -0.83", "Ge19 0.399 3.223 3.031 -0.05 -0.84"]}, "references": {"F_i(-1)": "One F lies between the sites, with 10 Ge at 2.37 to 2.86 Å."}, "primitive_cell_Å": ["0.0000 2.8289 -2.8289", "-2.8285 -2.8288 0.0000", "0.0000 2.8289 2.8289"], "supercell_matrix": [[3, 6, 3], [3, 0, 3], [3, 0, -3]], "nearest_image_Å": 17}, "run_times": ["r²SCAN relaxation in VASP, with core levels and a triplet's single point, 2 runs (216 to 217 atoms): 2,688 to 4,540 s each on 16 vCPUs (AMD EPYC).", "r²SCAN relaxation of the perfect cell in VASP, with core levels (216 atoms): 403 s on 16 vCPUs (AMD EPYC).", "r²SCAN single point in VASP, and its Bader charges in critic2, 3 runs (216 to 217 atoms): 897 to 1,195 s each on 16 vCPUs (AMD EPYC).", "r²SCAN single points without a core hole and with each, in VASP, from a semilocal warm-up, 5 runs (216 to 217 atoms): 931 to 1,905 s each on 16 vCPUs (AMD EPYC).", "HSE06 single point without a core hole, in VASP, from a semilocal warm-up, 6 runs (216 to 217 atoms): 1,335 to 2,808 s each on 16 vCPUs (AMD EPYC, Intel Xeon).", "HSE06 single point with a core hole, in VASP, from a semilocal warm-up, 5 runs (216 to 217 atoms): 1,688 to 2,955 s each on 16 vCPUs (AMD EPYC).", "PBEsol single points without a core hole and with each, in VASP, from a semilocal warm-up, 5 runs (216 to 217 atoms): 379 to 860 s each on 16 vCPUs (AMD EPYC, Intel Xeon).", "PBEsol single point without a core hole, in VASP, from a semilocal warm-up (216 atoms): 180 s on 16 vCPUs (AMD EPYC)."]}